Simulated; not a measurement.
{"formula": "Ba2MgUO6", "space_group": "Fm-3m", "property": "electric field gradients and quadrupole couplings", "method": {"name": "r²SCAN", "program": "dft", "known_error": "In our tests on 74 crystals, 83 quadrupole couplings of various elements lay typically 10% from the measured ones, and within 25% four times in five, though small ones can be far off."}, "notes": ["The gradients are for atoms at rest. Vzz is the tensor's principal value of largest size. A coupling is the size of eQVzz/h, for the isotope's tabulated quadrupole moment Q (Stone, IAEA, INDC(NDS)-0833, 2021).", "Spin–orbit coupling is left out, which can move the gradients at and beside U. In our tests it moved some heavy elements' by next to nothing, and Bi's in Bi₂Se₃ by over half.", "The remaining notes are on the crystal's structure and ground state.", "Where empty 5f levels set the gap, that in r²SCAN can be far narrower than a hybrid functional's, and we haven't tested it against measurement.", "With spin–orbit coupling a gap in r²SCAN is usually too narrow, so it needn't be nearer the real one than the gap without."], "structure": {"cell": {"a": 8.391}, "sites": [["Ba", "8c", 0.25, 0.25, 0.25], ["Mg", "4a", 0, 0, 0], ["U", "4b", 0.5, 0.5, 0.5], ["O", "24e", 0.2518, 0, 0]], "relaxed_in": "r²SCAN", "starting_structure": "a calculated one from the Materials Project"}, "values": {"sites": {"Ba": {"Vzz_1e21_V_per_m2": 0.0}, "Mg": {"Vzz_1e21_V_per_m2": 0.0}, "U": {"Vzz_1e21_V_per_m2": 0.0}, "O": {"Vzz_1e21_V_per_m2": 0.66, "asymmetry": 0.0, "Vzz_axis": "along ⟨100⟩ (along its bonds to Mg and U)", "isotope": "17O", "quadrupole_coupling_size_MHz": 0.406, "highest_NQR_line_MHz": 0.122}}}, "ground_state": {"method": "r²SCAN", "program": "dft", "energy_above_hull_meV_per_atom": 0, "magnetic_order": "none"}, "notes_on_the_results": {"notes": ["Among the atoms of O, Vzz lies along 3 different directions.", "By Löwdin's projections, O's p orbital along the axis of Vzz holds 1.62 electrons, and the two across it 1.65 each on average. These counts move charge from anions to cations, so they compare only between sites with like neighbours, and to about 0.03 electron. In our tests an imbalance of under 0.2 electron followed the gradient poorly."]}, "run_times": {"this_property": ["r²SCAN single point with electric field gradients (10 atoms, 7×7×7 k-mesh): 6 s on 4 vCPUs (AMD EPYC).", "r²SCAN single point (10 atoms, 7×7×7 k-mesh): 8 s on 4 vCPUs (AMD EPYC).", "Together these used 56 vCPU-seconds."]}}